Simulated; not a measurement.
{"formula": "CoMn3O8", "space_group": "R-3m", "property": "electronic permittivity and Born charges", "method": {"name": "HSE06 perturbation theory, with the ions held, on the structure from r²SCAN+U+rVV10 (U = 2.3 eV on Co and 1.7 eV on Mn), in its magnetic order", "program": "dft", "known_error": "In our tests of HSE06 on 15 magnetic insulators, beside four in which it gave no value or didn't finish, the electronic permittivity was typically 6% from the measured one, and no crystal's mean error was much over 10%, except in two compounds of Eu, whose values were 20 and 51% too high, but no tested crystal was made of layers or chains."}, "notes": ["The indices and the reflectance, at normal incidence, hold well below the gap and above the vibrations, and the polarisability is by Clausius and Mossotti's relation. A single permittivity is a mean over directions, and the single index and the reflectance follow from the mean electronic permittivity. The principal indices are listed lowest first, and the birefringence is their spread.", "Tensors have x along a and y in the plane of a and b, and a Born tensor is that of the atom at its site's listed position, with a row for each direction of the field. An element's sites are numbered in the structure's order.", "The structure's stability wasn't tested in HSE06.", "The remaining notes are on the crystal's structure and ground state.", "In our tests on oxides, the gap in r²SCAN with a U missed measured ones by 0.5 eV on average, and was about as often too wide as too narrow.", "r²SCAN+U+rVV10 can choose the wrong magnetic order, or give one to a crystal that really has none."], "caution": "Some of these results are doubtful; see the notes after them.", "values": {"electronic_permittivity": 6.89, "refractive_index": 2.62, "principal_refractive_indices": [1.753, 2.965, 2.965], "birefringence": 1.212, "reflectance_below_the_gap": 0.201, "electronic_polarisability_Å3_per_formula_unit": 19.6, "electronic_permittivity_tensor": [[8.79, 0, 0], [0, 8.79, 0], [0, 0, 3.07]], "born_charges_e": [{"site": "Co", "mean": 3.62, "tensor": [[4.86, 0, 0], [0, 4.86, 0], [0, 0, 1.14]]}, {"site": "Mn", "mean": 4.54, "tensor": [[6.58, 0, 0], [0, 5.7, 0.28], [0, 0.08, 1.33]]}, {"site": "O1", "mean": -2.22, "tensor": [[-2.99, 0, 0], [0, -2.99, 0], [0, 0, -0.68]]}, {"site": "O2", "mean": -2.13, "tensor": [[-2.96, 0.14, 0.12], [0.14, -2.8, -0.07], [-0.03, 0.02, -0.63]]}]}, "structure": {"cell": {"a": 5.702, "c": 13.215}, "sites": [["Co", "3a", 0, 0, 0], ["Mn", "9e", 0.5, 0, 0], ["O", "6c", 0, 0, 0.2617], ["O", "18h", 0.1654, 0.8346, 0.0713]], "relaxed_in": "r²SCAN+U+rVV10 (U = 2.3 eV on Co and 1.7 eV on Mn)", "starting_structure": "a calculated one from the Alexandria database"}, "ground_state": {"method": "r²SCAN+U+rVV10", "program": "dft", "energy_above_hull_meV_per_atom": 110, "magnetic_order": "ferromagnetic", "kind_of_order_is_decided_in_this_method": false}, "notes_on_the_results": {"notes": ["Where the gap without exact exchange is narrow or closed, as it is here, HSE06's electronic permittivity can be far off.", "The remaining notes are on the crystal's structure and ground state.", "Another structure of this formula, one from the Materials Project in space group P6_3mc, lies 9 meV per atom below the crystal.", "The magnetic order is undecided, since the lowest states are too close to rank with confidence.", "The gap depends on the order: in r²SCAN+U+rVV10 and on the same k-points, another state, with opposed spins and no net moment, has a gap that is 0.27 eV wider."]}, "run_times": {"this_property": ["HSE06 single point (12 atoms, 50 k-points, spin-polarised): 44 s on 16 vCPUs (AMD EPYC).", "HSE06 DFPT permittivity and Born charges with their ground state (12 atoms, 50 k-points, further k-points of its own for the field's response, spin-polarised): 8.3 min on 16 vCPUs (Intel Xeon).", "Together these used 2.4 vCPU-hours."]}}